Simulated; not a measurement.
{"formula": "CaMgGa2Al2", "space_group": "P-3m1", "property": "electric field gradients and quadrupole couplings", "method": {"name": "r²SCAN", "program": "dft", "known_error": "In our tests on 74 crystals, 83 quadrupole couplings of various elements lay typically 10% from the measured ones, and within 25% four times in five, though small ones can be far off."}, "notes": ["The gradients are for atoms at rest. Vzz is the tensor's principal value of largest size. A coupling is the size of eQVzz/h, for the isotope's tabulated quadrupole moment Q (Stone, IAEA, INDC(NDS)-0833, 2021)."], "caution": "Some of these results are doubtful; see the notes after them.", "structure": {"cell": {"a": 4.498, "c": 6.837}, "sites": [["Ca", "1a", 0, 0, 0], ["Mg", "1b", 0, 0, 0.5], ["Ga", "2d", "1/3", "2/3", 0.2767], ["Al", "2d", "1/3", "2/3", 0.7034]], "relaxed_in": "r²SCAN", "starting_structure": "a calculated one from the Alexandria database"}, "values": {"sites": {"Ca": {"Vzz_1e21_V_per_m2": -0.54, "asymmetry": 0.0, "isotope": "43Ca", "quadrupole_coupling_size_MHz": 0.531, "highest_NQR_line_MHz": 0.114}, "Mg": {"Vzz_1e21_V_per_m2": -0.13, "asymmetry": 0.0, "isotope": "25Mg", "quadrupole_coupling_size_MHz": 0.623, "highest_NQR_line_MHz": 0.187}, "Ga": {"Vzz_1e21_V_per_m2": 5.13, "asymmetry": 0.0, "isotope": "69Ga", "quadrupole_coupling_size_MHz": 21.2, "highest_NQR_line_MHz": 10.6}, "Al": {"Vzz_1e21_V_per_m2": 1.78, "asymmetry": 0.0, "Vzz_axis": "along c", "isotope": "27Al", "quadrupole_coupling_size_MHz": 6.31, "highest_NQR_line_MHz": 1.89}}}, "ground_state": {"method": "r²SCAN", "program": "dft", "energy_above_hull_meV_per_atom": 74, "magnetic_order": "none"}, "notes_on_the_results": {"notes": ["By Löwdin's projections, Al's p orbital along the axis of Vzz holds 0.70 electrons, and the two across it 0.79 each on average. These counts move charge from anions to cations, so they compare only between sites with like neighbours, and to about 0.03 electron. In our tests an imbalance of under 0.2 electron followed the gradient poorly.", "At Ca, Mg and Ga, a coarser mesh of k-points may change the gradient by up to a quarter, or by 0.04 × 10²¹ V/m² where it is small."]}, "run_times": {"this_property": ["r²SCAN single point with electric field gradients (6 atoms, 3,600 k-points): 11 s on 16 vCPUs (AMD EPYC).", "r²SCAN single point with electric field gradients (6 atoms, 1,920 k-points): 13 s on 4 vCPUs (AMD EPYC).", "r²SCAN single point (6 atoms, 847 k-points): 12 s on 4 vCPUs (AMD EPYC).", "Together these used 4.6 vCPU-minutes."]}}